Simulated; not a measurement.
{"formula": "Tl2UO2S2", "space_group": "C2/m", "property": "refractive index and optical absorption", "method": {"name": "r²SCAN with spin–orbit coupling, by independent particles, with the shift that would give HSE06's gap without the coupling, and without excitons, local fields or phonons", "program": "dft", "known_error": "In our tests it missed 15 measured gaps of compounds of Tl, Pb or Bi by 0.4 eV on average, mostly too low, and eight refractive indices were 4% too high."}, "notes": ["Each transition is smeared by 0.1 eV, which limits how well an onset is placed.", "The remaining notes are on the crystal's structure and ground state.", "Without spin–orbit coupling, a narrow gap in r²SCAN+rVV10 of a compound of Sb, Te, Hg or Tl can be too wide as well as too narrow.", "With spin–orbit coupling a gap in r²SCAN+rVV10 is usually too narrow, so it needn't be nearer the real one than the gap without."], "caution": "Some of these results are doubtful; see the notes after them.", "structure": {"cell": {"a": 12.053, "b": 4.08, "c": 7.61, "beta": 120.61}, "sites": [["Tl", "4i", 0.1708, 0, 0.6734], ["U", "2a", 0, 0, 0], ["O", "4i", 0.1673, 0, 0.0607], ["S", "4i", 0.4417, 0, 0.7301]], "relaxed_in": "r²SCAN+rVV10", "starting_structure": "a calculated one from the Alexandria database"}, "values": {"refractive_index_at_long_wavelengths": 2.51, "electronic_permittivity": 6.3, "refractive_index_at_589_nm": 2.89, "refractive_index_at_589_nm_by_polarisation": {"at 57° from c": 2.67, "at 27° from a": 2.94, "along b": 3.05}, "birefringence_at_long_wavelengths": 0.155, "birefringence_at_589_nm": 0.373, "abbe_number": null, "onset_of_direct_absorption_at_1_per_μm_eV": 2.05, "onset_above_band_gap_eV": 0.51, "onset_of_direct_absorption_at_10_per_μm_eV": 2.45, "direct_absorption_at_589_nm_per_μm": 1.7, "efficiency_of_an_ideal_solar_cell_0.5_μm_thick_by_direct_absorption_percent": 15.3}, "ground_state": {"method": "r²SCAN+rVV10", "program": "dft", "energy_above_hull_meV_per_atom": 61, "magnetic_order": "none"}, "notes_on_the_results": {"notes": ["Every transition is moved up by 1.01 eV, which without the coupling would make the least direct gap 2.16 eV, as in HSE06. The coupling narrows r²SCAN's least direct gap by 0.16 eV, to 0.98 eV, which the shift makes 1.99 eV. It narrows r²SCAN's band gap by 0.33 eV, and the same change turns the 1.87 eV in HSE06 into 1.54 eV.", "Some polarisation reaches 1 per μm at 2.01 eV, and at 2.24 eV all of them do, a spread of 0.23 eV. The first polarisation lies at 24° from a and the last at 59° from a, 83° apart.", "Up to 9 eV, the mean ε₂, smoothed by 0.1 eV, has peaks of 7.1 at 5.3 eV, 7.3 at 6.3 eV and 6.6 at 7.2 eV.", "Light of 589 nm lies above the direct gap, so the index there is the real part of a complex one, which we haven't tested and which can change fast with the wavelength. The mean index rises by 0.0996 from 656 to 486 nm, for an Abbe number of 19.0, which doesn't count, since the crystal absorbs at or near those wavelengths.", "Sunlight (AM1.5G) offers 27.6 mA/cm² above the band gap of 1.54 eV, of which a film 500 nm thick on a mirror, with no reflection at its front, absorbs 13.6 by direct transitions. With only the radiative loss of a perfect absorber with that gap, a film's efficiency would be 15.3%. With so indirect a gap a real film also absorbs with a phonon's help, as silicon does, and could be far more efficient. That is as uncertain as the absorption near the edge.", "Without the coupling, by the same functional and shift, absorption would reach 1 per μm at 2.20 eV, which is 0.33 eV above its band gap of 1.87 eV; the spread between polarisations would be 0.32 eV; the index at 589 nm would be 2.79; a film's efficiency would be 15.4%.", "Local fields would lower the index and the absorption most for light polarised perpendicular to its layers. In our tests on four layered semiconductors, that index less the one within the layers was 0.2 to 0.6 too high, so a large birefringence may be half the real one, and a small one many times too small or of the wrong sign. With an empty 5f shell, the real absorption can begin far under HSE06's gap. UO₃'s begins about 1 eV under it (Wei et al., Chem. Sci. 16, 6744, 2025), and uranyl salts absorb from 2.5 eV (Skrodzki et al., Sci. Rep. 8, 11629, 2018), though our HSE06 gives UO₂F₂ a gap of 5.0 eV. The shift exceeds the unshifted direct gap with the coupling, so the strength of the absorption near the edge is uncertain. r²SCAN misplaces the f levels of uranium, so the transitions from or to them are unreliable."]}, "run_times": {"this_property": ["r²SCAN single point, 2 runs (7 atoms): 11 s (60 k-points) and 12 s (240 k-points) on 4 vCPUs (Intel Xeon).", "r²SCAN single point with band energies, 2 runs (7 atoms, 60 k-points): 12 s (bands at 27 k-points) and 14 s (bands at 110 k-points) on 4 vCPUs (Intel Xeon).", "HSE06 single point with band energies (7 atoms, 108 k-points, bands at 6 k-points): 90 s on 16 vCPUs (Intel Xeon).", "r²SCAN+SOC single point with band energies (7 atoms, 60 k-points, with a search for the band edges over many further k-points): 11 s on 16 vCPUs (Intel Xeon).", "r²SCAN+SOC single point with independent-particle optics (7 atoms, 135 k-points, 3,645-point k-mesh for the optics, 86 empty bands): 27 min on 16 vCPUs (Intel Xeon).", "r²SCAN single point with independent-particle optics (7 atoms, 135 k-points, 3,645-point k-mesh for the optics, 75 bands): 52 s on 16 vCPUs (Intel Xeon).", "r²SCAN single point with independent-particle optics (7 atoms, 108 k-points, 75 bands, k·p interpolation between the k-points): 51 s on 4 vCPUs (Intel Xeon).", "Together these used 8.1 vCPU-hours."]}}